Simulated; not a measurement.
{"formula": "Cu3Sn", "space_group": "Pmmn", "property": "dilute substitutional solute", "of": {"solute": "In"}, "method": {"name": "r²SCAN supercell, relaxed in a fixed cell and corrected for its strain", "program": "dft", "known_error": "In pure non-magnetic metals, plain r²SCAN missed 22 measured heats of solution by 0.13 eV on average and up to 0.5, 32 changes of volume by 0.6 Å³ and up to 3.8, with transition metals' the worst, and 18 bindings with a vacancy by 0.07 eV and up to 0.2, and all three heats at saturation were 0.3 to 0.7 eV too high; no compound was checked."}, "notes": ["One atom of In took the place of one of Sn or Cu in a supercell of 64 atoms that repeats every 10.2 Å, and the atoms were relaxed in the fixed cell. Each of three unlike sites was calculated.", "An element's sites are numbered in the order in which the structure lists them.", "The values leave out spin–orbit coupling.", "The remaining notes are on the crystal's structure and ground state.", "r²SCAN puts grey tin, the reference for Sn, about 0.1 eV per atom too far below white tin, the metal (against the real difference in Mehl et al., arXiv:2010.07168). So a metal's formation energy can be about 0.1 eV too high for each Sn atom, as our fit to measured intermetallics also finds, with a wide scatter. That changes its energy above the hull only where elemental Sn is a competing phase."], "caution": "The crystal's structure or ground state is in some doubt; see the notes after the results.", "values": {"replaces": "Sn", "heat_of_solution_from_its_element_eV": -0.18, "chemical_potential_of_the_replaced_atom_for_that_heat_from_its_element_eV": 0.0, "heat_of_solution_at_saturation_eV": -0.05, "change_of_volume_Å3_per_solute_atom": -0.9}, "structure": {"origin_choice": 2, "cell": {"a": 4.288, "b": 5.46, "c": 4.792}, "sites": [["Cu", "2a", 0.25, 0.25, 0.201], ["Cu", "4e", 0.25, 0.503, 0.6553], ["Sn", "2b", 0.25, 0.75, 0.1578]], "relaxed_in": "r²SCAN", "starting_structure": "a calculated one from the Materials Project"}, "ground_state": {"method": "r²SCAN", "program": "dft", "energy_above_hull_meV_per_atom": 32, "magnetic_order": "none"}, "notes_on_the_results": {"notes": ["Its heat of solution on Sn is −0.18 eV, counted from tetragonal In (space group I4/mmm), so dissolving it gives off heat. By these energies the host lies above a mixture of other phases, and so can't grow in equilibrium. The conditions that those would set stand in for its growth, with a chemical potential, counted from the element at 0 K, of 0.00 eV for Sn. The heat would be 0.95 eV on Cu1 and 0.96 eV on Cu2. At saturation the heat on Sn is −0.05 eV, with chemical potentials, counted from the elements at 0 K, of −0.13 eV for In and 0.00 eV for Sn, in equilibrium with elemental Cu, elemental Sn and solid Cu₇In₃ from the Materials Project. With little or no cost even then, it may dissolve far beyond the dilute limit, or form a compound that isn't listed. The host lies 32 meV per atom above its competing phases of other formulas, and is taken as level with them for the chemical potentials, which is a convention: setting them by the host and some of those phases could move a heat by many times that much.", "With the In on Sn, relaxing moves the nearest atoms: 12 Cu by under 0.01 Å. The In stays on the site, and as nearest neighbours has 12 Cu at 2.71 to 2.75 Å. By the cell's stress and the host's bulk modulus, each atom of In would shrink the crystal by 0.9 Å³, or 6% of a mean atom's volume. This state has no moments, and no run started with one on the solute.", "On Cu1 the In would change the volume by +13.5 Å³, and has 8 Cu at 2.64 to 3.04 Å and 4 Sn at 2.90 to 2.95 Å. On Cu2 it would change the volume by +13.2 Å³, and has 8 Cu at 2.66 to 2.95 Å and 4 Sn at 2.89 to 2.98 Å.", "No site between the atoms was calculated. Each cell was relaxed again after the In had been pushed 0.3 Å off its place, so that no symmetry could hold it. That gained no more than 0.02 eV. A lower form may still have been missed. Zero-point motion and the entropy of vibrations are left out.", "The remaining notes are on the crystal's structure and ground state.", "Another structure of this formula, one from the Materials Project in space group P6_3/mmc, lies 5 meV per atom below the crystal."]}, "run_times": {"this_property": ["Choice of a supercell: 2 s on 16 vCPUs (Intel Xeon).", "r²SCAN single point (8 atoms, 1,512 k-points): 27 s on 4 vCPUs (Intel Xeon 6975P-C).", "r²SCAN single point, 8 runs: from 12 s (8 atoms, 1,512 k-points) to 4.7 min (64 atoms, 189 k-points) on 16 vCPUs (AMD EPYC), summing to 19 min.", "r²SCAN relaxation in a fixed cell, 9 runs (64 atoms, 3×3×3 k-mesh): from 53 s (4 steps) to 2.2 min (5 steps) on 16 vCPUs (AMD EPYC), summing to 13 min.", "Together these used 8.5 vCPU-hours.", "Its runs, timed or not, include those on the perfect crystal, but not any shared ones behind its elements' energies and its competing phases."]}}